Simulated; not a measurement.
{"property": "core-level binding energies and their shifts (XPS)", "surface": "amorphous InGaZnO₄ with 6.9 OH per nm²", "species": "ZnMe2 (dimethylzinc), adsorbed whole. Its Zn is bonded to 1 O of the surface.", "structure_from": "r²SCAN+rVV10 in our DFT code relaxed it, after a search with a learned potential. It's the lowest structure found in which the adsorbate stays whole, and its reactions, which may lead lower, weren't searched for. In that functional it lies at -1.02 eV from the clean slab and the free adsorbate.", "series": ["Core levels after adsorption of compounds of Zn on amorphous InGaZnO₄ with 6.9 OH per nm², changing the ligands", "Core levels after adsorption of ZnMe2 on hydroxylated amorphous oxides, changing the oxide"], "slab": "The slab was cut from a glass that the learned potential PET-MAD-S 1.6 quenched from the melt, and that r²SCAN+rVV10 relaxed to zero stress. Its lower part is held, and carries three split water molecules. That potential placed the water, and annealed the slab, and r²SCAN+rVV10 then chose among several forms. Here its cell has 55 O, 13 Zn, 12 In, 12 Ga, 20 H and 2 C in all, on 1.16 nm², which makes 0.86 of the added species per nm². This is one patch of 1.2 nm² of one glass, whose sites differ from each other and from other patches'. The clean face is metastable, as a rearranged form of a slab of 105 atoms lies about 0.4 eV lower in r²SCAN+rVV10.", "definition": "A binding energy is the energy that takes one electron out of that atom's core shell, with the other electrons relaxed and the nuclei held, as in the main line of an X-ray photoelectron spectrum (XPS). It counts from the clean face's vacuum level, with the substrate's own lines held where they are on the clean face, as spectra are aligned in practice. A measured spectrum counts from the sample's Fermi level, and so lies several eV lower, so it's the distances between the lines here, the substrate's included, that compare with one. A shift is this line less the other, so that a positive one is a higher binding energy. Its initial-state part is the change in the depth of the shell's Kohn–Sham level without a hole, and its final-state part is the rest, which is negative where the hole is better screened. Satellites, multiplets and vibrations are left out.", "method": "Plane-wave PAW DFT in VASP 6.6.1, in r²SCAN, HSE06 and PBEsol, all on that one structure, with a cutoff of 450 eV, real-space projectors, Gaussian smearing of 0.05 eV, the Γ point, and the Coulomb kernel cut off across the vacuum. The PAW files are O, Zn, In_d, Ga_d, H and C. Each energy is the difference of two self-consistent total energies, with and without the hole (ΔSCF). The hole is spherical and has no spin, and the rest of the core is frozen. The runs have no spin. The electron leaves the slab. Our own classical correction turns the thin slab, with a hole in every cell, into a thick solid with one hole. It treats the hole as a charge in a layered dielectric (after Komsa and Pasquarello, Phys. Rev. Lett. 110, 095505, 2013), whose permittivity is the slab's own answer to a field in r²SCAN. With a hole the bands' fillings are held, with few or no empty bands, so VASP's warnings of too few bands and of their order are expected. The energy is minimised until a step gains under 3 meV, or for at most 16 steps (twice, if those still gain over 30), in PBEsol from the ground state's orbitals, and then in each other functional from the last one's. That aims at the state which grows out of the ground state, though where the hole pulls an empty level down, electrons can drift into it. Charges are Bader's, from critic2, and count the hole's own. They're only a rough guide to a shift, since a hole makes its atom's basin swell, and the border between two atoms of one element moves easily. So a species' gain of Bader electrons overstates what the hole draws from the slab, most of all where its atom is bonded to the surface. A bond here is a distance within about 0.4 Å of the sum of two covalent radii.", "scale": "The calculation gives only differences, so each functional is made to match one measured line of each element, which no shift depends on: Zn 2p3/2 at 1021.8 eV from the Fermi level in zinc (as given by the X-Ray Data Booklet), with HSE06 made to match r²SCAN on ZnMe2 gas instead; C 1s at 290.84 eV in CH4 gas (as given by Wang and Chong, 2025); O 1s at 539.9 eV in H2O gas (as given by Ozaki et al., 2016); Ga 2p3/2 at 1116.4 eV from the Fermi level in gallium (as given by the X-Ray Data Booklet), with HSE06 made to match r²SCAN on GaMe3 gas instead; In 3d5/2 at 443.9 eV from the Fermi level in indium (as given by the X-Ray Data Booklet), with HSE06 made to match r²SCAN on InMe3 gas instead. ", "known_errors": "Our lab check was on OH, water and small molecules on oxides, half of them on TiO₂. r²SCAN missed 14 measured shifts between two lines of one element in one sample by 0.30 eV on average, or 11% of their mean size (HSE06 by 0.31 eV and PBEsol by 0.29 eV), and by 1.1 at most, and had the right sign in 14 of the 14 of 0.2 eV or more. It missed 4 distances between lines of unlike elements by 0.34 eV on average, or 0.16% (HSE06 by 0.26 eV and PBEsol by 0.53 eV), and by 0.5 at most. That met our own marks. It had no case like this one, with such a species on this sort of substrate, so these values' errors may be larger. The scale of Zn, Ga and In is set in a metallic crystal, and carries over to other materials less well. On such scales r²SCAN's binding energies of gases were off from measurements by -0.1 to +0.1 eV for Sn, -1.2 to -0.3 eV for Ti, -1.1 to -0.3 eV for Cr, +0.3 to +0.4 eV for Fe and +0.2 to +0.9 eV for Co (at most 0.3%), and no other element was tested. A distance between such a line and another element's has that error too, and shifts between like compounds should be surer. On the molecules by which we chose the PAW files, r²SCAN's shifts differed on average from those of all-electron PySCF, whose whole core relaxes, by 0.14 eV for Zn (6%; 3 molecules; 0.29 eV in the final-state part alone), 0.05 eV for C (1%; 10 molecules; 0.03 eV in the final-state part alone), 0.03 eV for O (2%; 8 molecules; 0.05 eV in the final-state part alone), 0.04 eV for Ga (2%; 4 molecules; 0.29 eV in the final-state part alone) and 0.04 eV for In (2%; 3 molecules; 0.08 eV in the final-state part alone). In tests on a few insulators and semiconductors, a line moved by 0.03 eV on average and 0.16 at most with the holes twice as far apart, at the same coverage (21 holes, in PBEsol); by 0.03 eV on average and 0.10 at most with a thicker slab (9 holes, in PBEsol); by 0.01 eV on average and 0.08 at most with a finer k-mesh (15 holes, in PBEsol); by 0.03 eV on average and 0.13 at most with a cutoff of 600 eV and exact projectors (9 holes, in r²SCAN). Between our thin slabs of one compound, the distance of the substrate's own lines from each other varies by up to about 0.4 eV (0.7 in SrTiO₃). No shift of a surface species from a free molecule was checked against measurements, and such a one also has the error of the face's vacuum level. The lines are for this coverage, and include the field of the species in the other cells. In three PBEsol tests outside metals, a quarter of the coverage moved a line by 0.14 to 0.37 eV, or 14 to 27% of the species' change to the vacuum level. A line also depends on its structure: bonds 0.02 Å shorter moved one molecule's Hf 4f by 0.22 eV.", "substrate": {"about": "Its own lines are of a hole on one atom near the clean slab's middle, which is only 5 Å under its outermost atoms, moved by their initial-state shifts to the mean of that element's atoms there.", "binding_energy_eV": {"In 3d5/2": {"r²SCAN": 448.97, "HSE06": 449.05, "PBEsol": 448.82}, "Ga 2p3/2": {"r²SCAN": 1121.72, "HSE06": 1121.84, "PBEsol": 1121.49}, "Zn 2p3/2": {"r²SCAN": 1025.85, "HSE06": 1025.97, "PBEsol": 1025.75}, "O 1s": {"r²SCAN": 534.55, "HSE06": 534.54, "PBEsol": 534.64}}, "standard_deviation_of_those_atoms'_levels_in_r²SCAN_eV": {"In": 0.35, "Ga": 0.36, "Zn": 0.21, "O": 0.43}, "electronic_permittivity_in_the_slab's_middle_in_r²SCAN": 4.0, "change_of_the_vacuum_level_from_the_clean_face's_in_r²SCAN_eV": 0.04}, "lines": [{"line": "Zn 2p3/2", "atom": "Zn1", "which_is": "Zn in ZnMe2, bonded to 2 C, and to O of the surface", "atoms_like_it_with_itself": 1, "bond_lengths_ang": {"C": [1.95, 1.97], "surface O": [2.12]}, "height_over_the_clean_face's_outermost_heavy_atom_ang": 0.3, "binding_energy_eV": {"r²SCAN": 1026.5, "HSE06": 1026.55, "PBEsol": 1026.38}, "shifts": [{"from": "the substrate's own line", "eV": {"r²SCAN": 0.66, "HSE06": 0.57, "PBEsol": 0.64}, "initial-state_part_in_r²SCAN_eV": 0.76, "final-state_part_in_r²SCAN_eV": -0.1}, {"from": "free ZnMe2's Zn bonded to 2 C", "eV": {"r²SCAN": -2.18, "HSE06": -2.14, "PBEsol": -2.27}, "initial-state_part_in_r²SCAN_eV": -0.92, "final-state_part_in_r²SCAN_eV": -1.26}], "in_r²SCAN": {"bader_charge_without_and_with_the_hole_e": [0.87, 1.44], "species'_gain_of_bader_electrons_with_the_hole": 0.14, "correction_for_the_hole's_images_already_included_eV": 2.89}}, {"line": "C 1s", "atom": "C2", "which_is": "C in ZnMe2, bonded to 3 H and Zn", "atoms_like_it_with_itself": 2, "bond_lengths_ang": {"H": [1.09, 1.09, 1.1], "Zn": [1.95]}, "height_over_the_clean_face's_outermost_heavy_atom_ang": 0.7, "binding_energy_eV": {"r²SCAN": 288.07, "HSE06": 288.11, "PBEsol": 288.1}, "shifts": [{"from": "free ZnMe2's C bonded to 3 H and Zn", "eV": {"r²SCAN": -1.49, "HSE06": -1.44, "PBEsol": -1.59}, "initial-state_part_in_r²SCAN_eV": -0.3, "final-state_part_in_r²SCAN_eV": -1.19}], "in_r²SCAN": {"bader_charge_without_and_with_the_hole_e": [-0.35, -1.2], "species'_gain_of_bader_electrons_with_the_hole": 0.1, "range_of_the_like_atoms'_initial-state_shifts_from_this_one_eV": [0.0, 0.15], "correction_for_the_hole's_images_already_included_eV": 2.96}}, {"line": "O 1s", "atom": "O3", "which_is": "surface O bonded to H and Ga, and to Zn of the species", "atoms_like_it_with_itself": 1, "bond_lengths_ang": {"H": [0.98], "Ga": [1.81], "species Zn": [2.12]}, "hydrogen_bonds": ["donated to O, 1.89 Å from the H"], "height_over_the_clean_face's_outermost_heavy_atom_ang": 0.2, "binding_energy_eV": {"r²SCAN": 536.58, "HSE06": 536.59, "PBEsol": 536.54}, "shifts": [{"from": "the substrate's own line", "eV": {"r²SCAN": 2.03, "HSE06": 2.05, "PBEsol": 1.9}, "initial-state_part_in_r²SCAN_eV": 0.71, "final-state_part_in_r²SCAN_eV": 1.32}], "in_r²SCAN": {"bader_charge_without_and_with_the_hole_e": [-1.3, -0.81], "correction_for_the_hole's_images_already_included_eV": 2.81}}], "agreement_of_the_functionals": {"shifts_whose_sign_they_agree_on": 4, "shifts_whose_sign_they_disagree_on": 0, "their_mean_span": "0.13 eV, or 8% of the shifts' mean size"}, "clean_face's_top_atoms'_binding_energies_in_r²SCAN_eV": ["O bonded to H, Ga and In, 2.7 Å deep: 535.99", "O bonded to H, Ga and In, 0.3 Å deep: 537.20", "Zn bonded to 4 O, 1.8 Å deep: 1026.25", "O bonded to H and Ga, 0.0 Å deep: 536.09", "O bonded to H and Ga, 0.4 Å deep: 536.46", "O bonded to H and 2 Zn, 1.8 Å deep: 536.45", "O bonded to H, In and Zn, 0.5 Å deep: 535.83"], "structure": {"about": "In Å, with z along the outward normal. The atoms with lines are numbered, and the rest of the species and the slab's nearest atoms follow.", "cell_ang": [[10.829, 0.0, 0.0], [0.318, 10.751, 0.0], [0.0, 0.0, 24.0]], "atoms": ["Zn1 0.00 0.00 0.00", "C2 1.21 -1.48 0.36", "O3 1.33 1.64 -0.16", "C -1.62 1.07 -0.33", "H -1.47 1.97 0.26", "H -2.61 0.69 -0.06", "H -1.66 1.38 -1.38", "H 1.30 -1.66 1.44", "H 0.87 -2.41 -0.10", "H 2.23 -1.28 0.00", "H 0.87 2.50 -0.18", "Ga 2.68 1.68 -1.36", "H -2.13 -0.89 -0.98", "H -2.56 3.90 -1.27", "O 5.88 -0.51 -0.66", "O -2.26 -1.64 -1.59", "O 0.72 -1.79 -2.86", "Ga 2.53 -1.40 -2.83", "O 0.33 4.24 -0.71", "H -3.99 2.52 -2.59", "O 3.24 0.18 -2.26", "O -2.97 3.91 -2.14", "O 2.55 3.17 -2.46", "H 5.39 -0.47 0.17", "O -1.61 -0.15 -4.19", "O 3.87 -2.64 -2.41", "O 4.49 1.94 -0.91", "O -4.54 1.83 -3.04", "Zn -1.76 3.85 -3.70", "Ga -1.16 -1.53 -3.09", "H 0.22 5.05 -0.22", "Ga 1.20 4.43 -2.31", "O 1.88 6.05 -2.78"]}, "run_times": ["the ground state of a slab in VASP, in PBEsol and then r²SCAN and then HSE06, with its answer to a field (114 atoms): 1,658 s on 16 vCPUs (AMD EPYC).", "a core hole of a slab in VASP, in PBEsol and then r²SCAN and then HSE06, 3 runs (114 atoms): 857 to 1,399 s each on 16 vCPUs (AMD EPYC)."]}